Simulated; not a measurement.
{"formula": "USe2Br2", "space_group": "C2/m", "property": "band gap", "method": {"name": "HSE06, without phonons or spin–orbit coupling", "program": "dft", "known_error": "We have no test on such magnets, and in our tests on four magnetic dioxides of actinides HSE06 missed the measured gap by 0.3 eV on average."}, "notes": ["Whether the gap is direct is judged in the zone of the magnetic cell, which is twice as large as the crystal's primitive cell and folds its bands.", "Spin–orbit coupling, which is left out, splits a partly filled f shell, and may change this gap markedly.", "The remaining notes are on the crystal's structure and ground state.", "A partly filled 5f shell has several states in r²SCAN, and a calculation can end in one that is up to 0.1 eV per atom above the lowest, with another gap and another ranking of the magnetic orders.", "The ground state's moments on uranium are the spins alone, without the orbital moments that spin–orbit coupling brings. The real moments on uranium, and their order, may be quite different, or they may vanish.", "r²SCAN puts the filled 5f levels of uranium too high and the empty ones too low, so the real gap may be much wider than r²SCAN's, as it was by 1.5 to 2 eV in our tests of three dioxides.", "r²SCAN+rVV10 can choose the wrong magnetic order, or give one to a crystal that really has none."], "values": {"band_gap_eV": 2.21, "gap_type": "indirect", "least_direct_gap_eV": 2.31, "band_gap_with_spin_orbit_eV": null}, "structure": {"cell": {"a": 7.074, "b": 13.21, "c": 7.099, "beta": 111.72}, "sites": [["U", "4g", 0, 0.1453, 0], ["Se", "4i", 0.1359, 0, 0.3333], ["Se", "4i", 0.3338, 0, 0.1334], ["Br", "8j", 0.2689, 0.295, 0.2516]], "relaxed_in": "r²SCAN+rVV10", "starting_structure": "a calculated one from the Alexandria database"}, "ground_state": {"method": "r²SCAN+rVV10", "program": "dft", "energy_above_hull_meV_per_atom": 0, "band_gap_eV": 0.95, "band_gap_with_spin_orbit_eV": 0.87, "magnetic_order": "antiferromagnetic"}, "notes_on_the_results": {"notes": ["HSE06 with spin–orbit coupling isn't set up here for magnets. The change that the coupling makes in r²SCAN+rVV10 would leave a gap of 2.13 eV, but what it does to this partly filled shell there needn't hold in HSE06."]}, "run_times": {"this_property": ["HSE06 single point with band energies, 2 runs (20 atoms, 12 k-points, bands at 7 k-points, spin-polarised): 9.5 to 10 min each on 32 vCPUs (Intel Xeon).", "PBEsol+U single point, 2 runs (20 atoms, 4 k-points, spin-polarised): 54 to 85 s each on 4 vCPUs (Intel Xeon).", "PBEsol+U search for the lowest filling of the orbitals (20 atoms, 4 k-points, spin-polarised, light settings): 4.3 min on 4 vCPUs (Intel Xeon).", "Together these used 11 vCPU-hours."]}}